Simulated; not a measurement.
{"formula": "LiTaO3", "space_group": "R3c", "property": "a dopant's or impurity's charge states, levels and formation energy", "of": {"defect": "Re on Li's site"}, "series": ["Guests on Li's site in LiTaO3 (R3c)", "Re on Li's site in different crystals"], "results": {"r²SCAN": {"method": {"name": "r²SCAN supercell at one k-point, searched from several starting structures in PBEsol, corrected for its size, and set against HSE06's band edges", "program": "VASP 6.6.1 for the supercells and the alignment of the band edges, and our DFT code for the host's permittivities, gap in HSE06 and competing phases, with our own scripts for the search, the relaxations and the size correction", "known_error": "As it's run here, against 33 measured levels of 4d and 5d metals on a site (21 in Si or Ge), this method was 0.18 eV off on average, or 14% of the gap (35% at worst), and mostly too high, where guessing mid-gap is 26% off. Any that it didn't find in the gap (5) count as at its edge. That passed our mark. The tests of the method as it's run here weren't blind: the calculation, and our rules for which values count, were refined after results on those cases had been seen, though nothing was fitted to them. Formation energies were checked only for 8 interstitial 3d metals in Si, and were 0.43 eV (16%) from measured ones on average, and mostly too low.", "formation_energies": "They are VASP's, and aren't shifted to our DFT code's, since no repeat in that code gave one. Only one of the host's elements is set by our DFT code's formation energy of the host. VASP's PAW files here are lighter, and on 247 binary compounds such files' formation energies differed from our DFT code's by 2% on average, but by up to 0.6 eV an ion in oxides."}, "values": {"stable_charges": null, "transition_levels": null, "formation_energy_with_fermi_level_at_valence_band_top_eV": null, "formation_energy_with_fermi_level_in_mid_gap_eV": null}}, "HSE06": {"method": {"name": "HSE06 supercell at one k-point, with the atoms relaxed from where r²SCAN left them after a search in PBEsol, and corrected for its size", "program": "Our DFT code, after the semilocal runs in VASP 6.6.1, with our own scripts for the search, the relaxations and the size correction", "known_error": "As it's run here, against 33 measured levels of 4d and 5d metals on a site (21 in Si or Ge), this method was 0.12 eV off on average, or 10% of the gap (32% at worst), and mostly too high, where guessing mid-gap is 26% off. Any that it didn't find in the gap (6) count as at its edge. That passed our mark. The tests of the method as it's run here weren't blind: the calculation, and our rules for which values count, were refined after results on those cases had been seen, though nothing was fitted to them."}, "values": {"stable_charges": null, "transition_levels": null}}, "DD-RSH-CAM": {"method": {"name": "DD-RSH-CAM supercell at one k-point, with the atoms relaxed from where r²SCAN left them after a search in PBEsol, and corrected for its size", "program": "Our DFT code, after the semilocal runs in VASP 6.6.1, with our own scripts for the search, the relaxations and the size correction", "known_error": "As it's run here, against 31 measured levels of 4d and 5d metals on a site (21 in Si or Ge), this method was 0.17 eV off on average, or 13% of the gap (32% at worst), and mostly too high, where guessing mid-gap is 25% off. Any that it didn't find in the gap (6) count as at its edge. That passed our mark. It gave no value for 2 more. The tests of the method as it's run here weren't blind: the calculation, and our rules for which values count, were refined after results on those cases had been seen, though nothing was fitted to them."}, "values": {"stable_charges": null, "transition_levels": null}}}, "explaining_quantities": {"about": "These are for the first supercell, and the charges that came out stable, except those whose energy is only an estimate. Each functional relaxes from the last one's structure, and stops once it's predicted to gain under 8 meV more (16 in r²SCAN, after its first step), so distances may be a few hundredths of an Å off its own minimum, or still the last one's. One k-point can split bonds that should be equal, by as much as 6% for a soft centre in a narrow gap, and so a splitting of that size doesn't show a real distortion. A guest's move off its site may be false too. Orbitals are Kohn–Sham ones at the supercell's one k-point, which misses the band edges, and count from that functional's own valence-band top with no correction for the cell's charge, so they aren't transition levels. The nearest atoms needn't all be bonded.", "host_band_edges_on_r²SCAN's_structure_with_the_mean_potentials_aligned": {"r²SCAN": {"valence_band_top_eV": 0.0, "conduction_band_bottom_eV": 4.33}, "HSE06": {"valence_band_top_eV": -0.72, "conduction_band_bottom_eV": 4.71}}, "r²SCAN": {"moments_and_shares": "within VASP's atomic spheres", "nearest_atoms_of_the_replaced_atom_Å": {"O": [2.03, 2.03, 2.03, 2.27, 2.28, 2.28]}, "by_charge": {"+6": {"is_settled": false, "nearest_atoms_Å": {"O": [1.81, 1.81, 1.81, 1.98, 1.99, 1.99]}, "guest_off_its_site_Å": 0.18, "largest_move_of_a_host_atom_Å": 0.31, "the_cell's_moment_μB": 0, "highest_filled_orbital": {"eV": -0.07, "percent_on_the_guest": 0}, "lowest_empty_orbital": {"eV": 1.91, "percent_on_the_guest": 62}}, "+5": {"is_settled": false, "nearest_atoms_Å": {"O": [1.8, 1.93, 1.99, 1.99, 2.04]}, "guest_off_its_site_Å": 0.19, "largest_move_of_a_host_atom_Å": 0.28, "the_cell's_moment_μB": 1, "moment_on_the_guest_μB": 0.78, "highest_filled_orbital": {"eV": 1.32, "percent_on_the_guest": 61}, "lowest_empty_orbital": {"eV": 2.08, "percent_on_the_guest": 65}}, "+4": {"is_settled": false, "nearest_atoms_Å": {"O": [1.89, 1.93, 1.99, 2.03, 2.04, 2.05]}, "guest_off_its_site_Å": 0.19, "largest_move_of_a_host_atom_Å": 0.19, "the_cell's_moment_μB": 2, "moment_on_the_guest_μB": 1.6, "highest_filled_orbital": {"eV": 1.5, "percent_on_the_guest": 64}, "lowest_empty_orbital": {"eV": 2.23, "percent_on_the_guest": 67}}, "+3": {"is_settled": false, "nearest_atoms_Å": {"O": [2.03, 2.03, 2.03, 2.05, 2.05, 2.06]}, "guest_off_its_site_Å": 0.2, "largest_move_of_a_host_atom_Å": 0.15, "the_cell's_moment_μB": 3, "moment_on_the_guest_μB": 2.43, "highest_filled_orbital": {"eV": 1.64, "percent_on_the_guest": 67}, "lowest_empty_orbital": {"eV": 3.69, "percent_on_the_guest": 57}}, "+2": {"is_settled": false, "nearest_atoms_Å": {"O": [2.07, 2.08, 2.08, 2.08, 2.08, 2.09]}, "guest_off_its_site_Å": 0.38, "largest_move_of_a_host_atom_Å": 0.14, "the_cell's_moment_μB": 2, "moment_on_the_guest_μB": 1.76, "highest_filled_orbital": {"eV": 2.34, "percent_on_the_guest": 54}, "lowest_empty_orbital": {"eV": 3.89, "percent_on_the_guest": 65}}, "0": {"is_settled": false, "nearest_atoms_Å": {"O": [2.14, 2.14, 2.14, 2.14, 2.15, 2.15]}, "guest_off_its_site_Å": 0.47, "largest_move_of_a_host_atom_Å": 0.28, "the_cell's_moment_μB": 0, "highest_filled_orbital": {"eV": 2.43, "percent_on_the_guest": 62}, "lowest_empty_orbital": {"eV": 4.39, "percent_on_the_guest": 1}}}}, "HSE06": {"moments_and_shares": "Hirshfeld's and Voronoi's, in our DFT code", "nearest_atoms_of_the_replaced_atom_Å": {"O": [2.04, 2.04, 2.05, 2.28, 2.28, 2.29]}, "by_charge": {"+6": {"is_settled": false, "nearest_atoms_Å": {"O": [1.78, 1.78, 1.78, 1.96, 1.97, 1.97]}, "guest_off_its_site_Å": 0.21, "largest_move_of_a_host_atom_Å": 0.36, "the_cell's_moment_μB": 0, "highest_filled_orbital": {"eV": -0.07, "percent_on_the_guest": 0}, "lowest_empty_orbital": {"eV": 3.21, "percent_on_the_guest": 50}}, "+5": {"is_settled": false, "nearest_atoms_Å": {"O": [1.78, 1.86, 1.91, 1.97, 1.97, 2.03]}, "guest_off_its_site_Å": 0.21, "largest_move_of_a_host_atom_Å": 0.33, "the_cell's_moment_μB": 1, "moment_on_the_guest_μB": 0.71, "highest_filled_orbital": {"eV": 1.37, "percent_on_the_guest": 48}, "lowest_empty_orbital": {"eV": 3.43, "percent_on_the_guest": 52}}, "+4": {"is_settled": false, "nearest_atoms_Å": {"O": [1.87, 1.91, 1.97, 2.01, 2.02, 2.04]}, "guest_off_its_site_Å": 0.22, "largest_move_of_a_host_atom_Å": 0.23, "the_cell's_moment_μB": 2, "moment_on_the_guest_μB": 1.47, "highest_filled_orbital": {"eV": 1.59, "percent_on_the_guest": 52}, "lowest_empty_orbital": {"eV": 3.64, "percent_on_the_guest": 54}}, "+3": {"is_settled": false, "nearest_atoms_Å": {"O": [2.02, 2.02, 2.02, 2.03, 2.03, 2.03]}, "guest_off_its_site_Å": 0.23, "largest_move_of_a_host_atom_Å": 0.15, "the_cell's_moment_μB": 3, "moment_on_the_guest_μB": 2.25, "highest_filled_orbital": {"eV": 1.78, "percent_on_the_guest": 54}, "lowest_empty_orbital": {"eV": 5.01, "percent_on_the_guest": 40}}, "+2": {"is_settled": false, "nearest_atoms_Å": {"O": [2.05, 2.05, 2.06, 2.07, 2.07, 2.08]}, "guest_off_its_site_Å": 0.41, "largest_move_of_a_host_atom_Å": 0.14, "the_cell's_moment_μB": 2, "moment_on_the_guest_μB": 1.61, "highest_filled_orbital": {"eV": 2.78, "percent_on_the_guest": 45}, "lowest_empty_orbital": {"eV": 5.29, "percent_on_the_guest": 36}}, "0": {"is_settled": false, "nearest_atoms_Å": {"O": [2.13, 2.13, 2.14, 2.15, 2.15, 2.15]}, "guest_off_its_site_Å": 0.49, "largest_move_of_a_host_atom_Å": 0.28, "the_cell's_moment_μB": 0, "highest_filled_orbital": {"eV": 2.77, "percent_on_the_guest": 52}, "lowest_empty_orbital": {"eV": 5.52, "percent_on_the_guest": 1}}}}, "DD-RSH-CAM": {"moments_and_shares": "Hirshfeld's and Voronoi's, in our DFT code", "nearest_atoms_of_the_replaced_atom_Å": {"O": [2.06, 2.06, 2.06, 2.28, 2.29, 2.3]}, "by_charge": {"+6": {"is_settled": false, "nearest_atoms_Å": {"O": [1.76, 1.76, 1.76, 1.95, 1.96, 1.96]}, "guest_off_its_site_Å": 0.22, "largest_move_of_a_host_atom_Å": 0.39, "the_cell's_moment_μB": 0, "highest_filled_orbital": {"eV": -0.04, "percent_on_the_guest": 0}, "lowest_empty_orbital": {"eV": 4.42, "percent_on_the_guest": 50}}, "+5": {"is_settled": false, "nearest_atoms_Å": {"O": [1.75, 1.85, 1.95, 1.97, 2.02]}, "guest_off_its_site_Å": 0.22, "largest_move_of_a_host_atom_Å": 0.36, "the_cell's_moment_μB": 1, "moment_on_the_guest_μB": 0.74, "highest_filled_orbital": {"eV": 1.27, "percent_on_the_guest": 47}, "lowest_empty_orbital": {"eV": 4.58, "percent_on_the_guest": 52}}, "+4": {"is_settled": false, "nearest_atoms_Å": {"O": [1.85, 1.95, 2.01, 2.02, 2.03]}, "guest_off_its_site_Å": 0.23, "largest_move_of_a_host_atom_Å": 0.25, "the_cell's_moment_μB": 2, "moment_on_the_guest_μB": 1.52, "highest_filled_orbital": {"eV": 1.48, "percent_on_the_guest": 51}, "lowest_empty_orbital": {"eV": 4.78, "percent_on_the_guest": 54}}, "+3": {"is_settled": false, "nearest_atoms_Å": {"O": [2.01, 2.02, 2.02, 2.02, 2.02, 2.02]}, "guest_off_its_site_Å": 0.24, "largest_move_of_a_host_atom_Å": 0.15, "the_cell's_moment_μB": 3, "moment_on_the_guest_μB": 2.32, "highest_filled_orbital": {"eV": 1.71, "percent_on_the_guest": 54}, "lowest_empty_orbital": {"eV": 6.31, "percent_on_the_guest": 35}}, "+2": {"is_settled": false, "nearest_atoms_Å": {"O": [2.04, 2.04, 2.05, 2.08, 2.08, 2.08]}, "guest_off_its_site_Å": 0.41, "largest_move_of_a_host_atom_Å": 0.15, "the_cell's_moment_μB": 2, "moment_on_the_guest_μB": 1.68, "highest_filled_orbital": {"eV": 3.13, "percent_on_the_guest": 47}, "lowest_empty_orbital": {"eV": 6.52}}, "0": {"is_settled": false, "nearest_atoms_Å": {"O": [2.12, 2.12, 2.12]}, "guest_off_its_site_Å": 0.5, "largest_move_of_a_host_atom_Å": 0.28, "the_cell's_moment_μB": 0, "highest_filled_orbital": {"eV": 3.14, "percent_on_the_guest": 55}, "lowest_empty_orbital": {"eV": 6.65, "percent_on_the_guest": 1}}}}}, "structure": {"host": {"relaxed_in": "r²SCAN", "relaxed_by": "our DFT code", "cell": {"a": 5.137, "c": 13.801}, "sites": [["Li", "6a", 0, 0, 0], ["Ta", "6a", 0, 0, 0.2171], ["O", "18b", 0.0471, 0.3436, 0.286]], "starting_structure": "a measured one from the Crystallography Open Database"}, "defect_in_r²SCAN": {"supercell_vectors_Å": [[5.137, -8.898, 0.0], [-5.137, -8.898, 0.0], [-5.137, -2.966, -9.201]], "the_16_nearest_atoms_from_the_guest_by_charge_Å": {"+6, not settled": [["O", 1.62, 0.01, -0.8], ["O", -0.81, 1.41, -0.79], ["O", -0.81, -1.4, -0.8], ["O", 0.57, -1.34, 1.34], ["O", 0.88, 1.17, 1.34], ["O", -1.45, 0.18, 1.35], ["Ta", 0.0, 0.01, 3.01], ["Ta", 0.0, -3.19, 0.49], ["Ta", 2.76, 1.6, 0.49], ["Ta", -2.76, 1.6, 0.49], ["O", -3.15, 0.08, -0.83], ["O", 1.52, -2.77, -0.82], ["O", 1.64, 2.71, -0.82], ["O", 1.03, -1.32, -3.15], ["O", 0.63, 1.56, -3.14], ["O", -1.66, -0.22, -3.15]], "+5, not settled": [["O", -0.77, -1.42, -0.79], ["O", -0.79, 1.52, -0.79], ["O", 1.75, 0.05, -0.83], ["O", 0.91, 1.16, 1.34], ["O", -1.44, 0.19, 1.36], ["O", 0.65, -1.37, 1.37], ["Ta", 0.04, 0.0, 2.99], ["Ta", -2.69, 1.62, 0.48], ["Ta", 0.06, -3.16, 0.51], ["Ta", 2.78, 1.56, 0.46], ["O", -3.11, 0.1, -0.84], ["O", 1.56, -2.77, -0.82], ["O", 1.7, 2.76, -0.82], ["O", -1.63, -0.21, -3.16], ["O", 1.05, -1.3, -3.14], ["O", 0.67, 1.57, -3.16]], "+4, not settled": [["O", -0.88, -1.46, -0.81], ["O", 1.75, 0.08, -0.81], ["O", -1.45, 0.23, 1.35], ["O", -0.91, 1.6, -0.84], ["O", 0.64, -1.36, 1.39], ["O", 0.89, 1.26, 1.36], ["Ta", 0.03, 0.05, 2.96], ["Ta", 0.0, -3.1, 0.49], ["Ta", -2.68, 1.66, 0.45], ["Ta", 2.72, 1.61, 0.48], ["O", 1.52, -2.74, -0.84], ["O", -3.18, 0.13, -0.84], ["O", 1.67, 2.79, -0.83], ["O", 1.03, -1.26, -3.15], ["Ta", 2.61, -1.53, -1.88], ["O", -1.66, -0.18, -3.17]], "+3, not settled": [["O", 1.84, 0.02, -0.85], ["O", -0.91, -1.6, -0.85], ["O", -0.94, 1.58, -0.85], ["O", 0.64, -1.39, 1.36], ["O", 0.89, 1.25, 1.36], ["O", -1.53, 0.15, 1.37], ["Ta", 0.0, 0.0, 2.92], ["Ta", 2.7, 1.54, 0.46], ["Ta", -0.02, -3.11, 0.45], ["Ta", -2.68, 1.57, 0.46], ["O", -3.2, 0.08, -0.87], ["O", 1.54, -2.81, -0.86], ["O", 1.66, 2.74, -0.86], ["Ta", 0.05, 3.03, -1.87], ["Ta", 2.6, -1.56, -1.87], ["Ta", -2.65, -1.47, -1.87]], "+2, not settled": [["O", 0.72, -1.5, 1.24], ["O", -0.92, -1.59, -0.98], ["O", -0.92, 1.58, -0.98], ["O", 1.83, 0.01, -0.98], ["O", 0.94, 1.38, 1.25], ["O", -1.66, 0.13, 1.25], ["Ta", -0.01, 0.0, 2.63], ["Ta", 2.68, 1.54, 0.28], ["Ta", -0.01, -3.11, 0.28], ["Ta", -2.69, 1.56, 0.28], ["O", -3.21, 0.08, -1.06], ["O", 1.54, -2.82, -1.06], ["O", 1.67, 2.75, -1.05], ["Li", 2.62, -1.51, 1.92], ["Li", -2.62, -1.52, 1.91], ["Li", -0.01, 3.04, 1.92]], "0, not settled": [["O", 0.86, -1.42, 1.34], ["O", 0.8, 1.46, 1.35], ["O", -0.93, -1.55, -1.15], ["O", 1.81, -0.02, -1.15], ["O", -0.89, 1.58, -1.15], ["O", -1.67, -0.02, 1.35], ["Ta", 0.0, 0.0, 2.69], ["Ta", 2.42, 1.4, 0.2], ["Ta", 0.0, -2.79, 0.2], ["Ta", -2.44, 1.4, 0.2], ["O", 1.55, -2.79, -1.14], ["O", -3.2, 0.06, -1.14], ["O", 1.64, 2.75, -1.13], ["Li", -2.68, -1.58, 1.9], ["Li", 2.72, -1.52, 1.89], ["Li", -0.04, 3.12, 1.9]]}}}, "notes": {"on all the methods": ["Charges from +6 to 0 were calculated, in a supercell of 80 atoms whose images lie 10.3 Å apart. There, at one mean-value k-point, away from Γ, VASP relaxed 37 defect structures with PBEsol, and then, with r²SCAN, the best at each charge that the defect held. A relaxation stops, often at its first step in the second functional, once it is predicted to gain under 4 meV more in the first or 8 meV in the second (16 after its first step), and that gain is counted. One that runs out of steps may have up to 50 meV left. The size correction (after Kumagai and Oba) uses a static permittivity of 34 to 39 by axis.", "Only the nearest neighbours are listed, so longer bonds may be left out.", "Every value leaves out spin–orbit coupling, which in r²SCAN narrows the host's gap by 0.12 eV (3%). It is strong in the 5d shell of Re, so any level or spin that involves that shell is less sure.", "The host was relaxed with its symmetry kept. On a coarser k-mesh that both codes took, VASP's gap with the supercell's PAW files differs from our DFT code's in HSE06 by −0.098 eV (−1.8%), and in DD-RSH-CAM by −0.198 eV (−3.0%). The conduction-band bottom is set by our DFT code's gap, so depths below it from VASP's cells would change by as much against VASP's own.", "DD-RSH-CAM's share of exact exchange comes from the electronic permittivity in r²SCAN, and wasn't made self-consistent. Fitted to the screening in the random-phase approximation on r²SCAN's bands, its inverse range is 1.42 Å⁻¹.", "The search can miss a lower structure. In the quickest 59 settled defects of a random sample, twelve further random starting structures at each charge that they held lowered the least energy at some Fermi level by over 0.1 eV in 8, in r²SCAN's first supercell, and by up to 1.3 eV (26% of that gap). This record's search had no such random structures.", "To scale any error here, 0.1 eV is 1.8% of this crystal's gap in HSE06. The tests and other runs of ours that the methods' notes cite mostly used earlier builds of the programs."], "on r²SCAN": ["The band edges are HSE06's, by our DFT code, 5.4 eV apart, with the top placed by VASP. Aligned by the mean electrostatic potential, HSE06's valence-band top lies 0.72 eV below r²SCAN's, and its conduction-band bottom 0.38 eV above r²SCAN's, whose gap is 4.33 eV with the supercell's settings. Unless it is said below, a deep level stays put while those edges move, so its depth changes by that edge's shift.", "The defect's levels aren't settled, since at a charge of +6 a rearrangement reached the far half of the cell. Started from the same rearrangement, the perfect supercell gains nothing that matters in PBEsol, so the rearrangement is the defect's own, and reaches too far for this cell.", "The study goes on without counting those runs of the defect, so none of the numbers below is settled. It takes more than one electron at once, but there the charge +1 lies 0.06 eV higher, so near that a negative U isn't shown.", "At a charge of +4, with two unpaired electrons and 83% of the atoms' spin on one Re, it has 6 O at 1.89 to 2.05 Å, where Li had 6 O at 2.04 to 2.28 Å. At a charge of +3, with three unpaired electrons and 84% of the atoms' spin on one Re, it has 6 O at 2.03 to 2.06 Å, where Li had 6 O at 2.04 to 2.28 Å. At a charge of +5, with one unpaired electron and 74% of the atoms' spin on one Re, it has 6 O at 1.80 to 2.04 Å, where Li had 6 O at 2.04 to 2.28 Å. At a charge of +2, with two unpaired electrons and 84% of the atoms' spin on one Re, it has 6 O at 2.08 Å, where Li had 6 O at 2.04 to 2.28 Å, and lies 0.4 Å off the site. At a charge of +6, it has 6 O at 1.81 to 1.99 Å, where Li had 6 O at 2.04 to 2.28 Å.", "Where the energy is below zero, the defect would form until it had moved the Fermi level.", "At a charge of +4 the defect can capture an electron from the conduction-band bottom, which frees 3.05 eV. Its luminescence isn't settled, since its levels aren't, so these numbers are only for information. The atoms then move, by 2.1 amu^½ Å in mass-weighted distance, and give 1.00 eV to phonons, so the emission peaks at 2.05 eV. Of that relaxation, 0.35 eV is the correction for the cell's size, mostly for the ions' polarisation beyond it. The motion and its forces are only those within the cell. By the forces that set off that motion, the phonons' mean energy is 78 meV, and so the Huang–Rhys factor is 13. That makes the band 0.66 eV wide at half its height in the cold, and 0.69 eV at 300 K. The two states' parabolas cross 1.1 eV up, which is the classical barrier to capture without light. Any error in HSE06's gap passes into these energies.", "At a charge of +6 at least one starting structure didn't settle, or moved atoms too far out for this cell, and is left out. Where Re has a partly filled d or f shell, its levels are less sure, since r²SCAN misplaces such a shell. No run was made at a negative charge, since the search stops where PBEsol shows no level of the defect's own for more electrons, so such a state isn't ruled out. At a charge of +6 the correction for the cell's size is 2.5 eV. It takes the charge as a point, and hasn't been tested here at so high a charge, so what rests on that state is less sure than usual.", "These further numbers aren't settled. Another state at a charge of +6 isn't counted, since a rearrangement reached the far half of the cell. If it is counted, then by r²SCAN's own states, at +6, +5, +4, +3, +2, +1 and 0, (+6/+4) lies 2.21 eV above the valence-band top.", "The chemical potentials rest on energies at 0 K in r²SCAN, by our DFT code, of the elements, the host and any competing phases, each relaxed within its symmetry and searched for lower magnetic states in small cells. Those phases were picked from lists of known and predicted crystals by earlier calculations and learned potentials' estimates, so one may have been missed. Unmeasured cells that seem to be only the host with a little of the guest weren't counted."], "on HSE06": ["The defect's levels aren't settled, since at a charge of +6 a rearrangement reached the far half of the cell. Started from the same rearrangement, the perfect supercell gains nothing that matters in PBEsol, so the rearrangement is the defect's own, and reaches too far for this cell. The study goes on without counting those runs of the defect, so none of the numbers below is settled.", "Our DFT code then relaxed the perfect cell and eight of the defect's structures in HSE06, on the same lattice. The perfect cell's atoms moved by up to 0.02 Å, which gained 0.08 eV, and the defect's structures were given the same moves beforehand. The valence-band top and the gap of 5.43 eV are HSE06's by our DFT code for the crystal's own cell, whose atoms were relaxed likewise, but on a k-mesh and with its symmetry kept. That narrowed the gap by 0.01 eV.", "At each structure's end our DFT code searched for a lower electronic state, with the net spin free. The atoms were held in that search, so it can miss a state that is lower only once they have moved. For the states that count it found none more than 0.03 eV lower.", "It takes more than one electron at once, but there the charge +1 lies 0.06 eV higher, so near that a negative U isn't shown.", "At a charge of +4, with two unpaired electrons and 74% of the atoms' spin on one Re, it has 6 O at 1.87 to 2.04 Å, where Li had 6 O at 2.05 to 2.29 Å. At a charge of +5, with one unpaired electron and 68% of the atoms' spin on one Re, it has 6 O at 1.78 to 2.03 Å, where Li had 6 O at 2.05 to 2.29 Å. At a charge of +3, with three unpaired electrons and 75% of the atoms' spin on one Re, it has 6 O at 2.02 Å, where Li had 6 O at 2.05 to 2.29 Å. At a charge of +6, it has 6 O at 1.78 to 1.97 Å, where Li had 6 O at 2.05 to 2.29 Å. At a charge of +2, with two unpaired electrons and 77% of the atoms' spin on one Re, it has 6 O at 2.05 to 2.08 Å, where Li had 6 O at 2.05 to 2.29 Å, and lies 0.4 Å off the site.", "The defect's own relaxation in HSE06 gained 0.14 eV at +6, 0.11 eV at +5, 0.09 eV at +4, 0.05 eV at +3, 0.05 eV at +2, 0.03 eV at +1 and 0.03 eV at 0.", "At a charge of +4 the defect can capture an electron from the conduction-band bottom, which frees 3.01 eV. Its luminescence isn't settled, since its levels aren't, so these numbers are only for information. Of that relaxation, 0.35 eV is the correction for the cell's size, mostly for the ions' polarisation beyond it. The motion and its forces are only those within the cell. By the forces that set off that motion, the phonons' mean energy is 81 meV, and so the Huang–Rhys factor is 14. That makes the band 0.71 eV wide at half its height in the cold, and 0.74 eV at 300 K. The two states' parabolas cross 0.79 eV up, which is the classical barrier to capture without light. Any error in HSE06's gap passes into these energies.", "At a charge of +6 at least one starting structure didn't settle, or moved atoms too far out for this cell, and is left out. Where Re has a partly filled d or f shell, its levels are less sure, since its starting structures and spins come from semilocal functionals, and a hybrid too can misplace such a shell. No run was made at a negative charge, since the search stops where PBEsol shows no level of the defect's own for more electrons, so such a state isn't ruled out. At a charge of +6 the correction for the cell's size is 1.7 eV. It takes the charge as a point, and hasn't been tested here at so high a charge, so what rests on that state is less sure than usual.", "These further numbers aren't settled. Another state at a charge of +6 isn't counted, since a rearrangement reached the far half of the cell before the hybrid's own relaxation. If it is counted, then by HSE06's own states, at +6, +5, +4, +3, +2, +1 and 0, (+6/+4) lies 2.23 eV above the valence-band top."], "on DD-RSH-CAM": ["The defect's levels aren't settled, since at a charge of +6 a rearrangement reached the far half of the cell. Started from the same rearrangement, the perfect supercell gains nothing that matters in PBEsol, so the rearrangement is the defect's own, and reaches too far for this cell. The study goes on without counting those runs of the defect, so none of the numbers below is settled.", "Our DFT code then relaxed the perfect cell and eight of the defect's structures in DD-RSH-CAM, on the same lattice. The perfect cell's atoms moved by up to 0.04 Å, which gained 0.30 eV, and the defect's structures were given the same moves beforehand. The valence-band top and the gap of 6.54 eV are DD-RSH-CAM's by our DFT code for the crystal's own cell, whose atoms were relaxed likewise, but on a k-mesh and with its symmetry kept. That narrowed the gap by 0.01 eV. DD-RSH-CAM's share of exact exchange falls from 100% at short range to 22% at long range, which is the inverse of the crystal's electronic permittivity, and is half way between at 0.3 Å. Where a band edge is made of d levels whose shell isn't full, DD-RSH-CAM's gap can be far too wide: by 1 to 3 eV in the monoxides from MnO to NiO (Liu et al., 2020, J. Phys.: Condens. Matter 32, 015502). In our tests it is 0.7 eV too wide in TiO₂, whose shell is empty, and in LiCoO₂, whose cobalt has no moment, it is 6.5 eV where HSE06 gives 4.2.", "At each structure's end our DFT code searched for a lower electronic state, with the net spin free. The atoms were held in that search, so it can miss a state that is lower only once they have moved. For the states that count it found none more than 0.03 eV lower.", "It takes more than one electron at once, but there the charge +1 lies 0.08 eV higher, so near that a negative U isn't shown.", "That puts (+6/+5) 3.56 eV, (+5/+4) 3.28 eV, (+4/+3) 3.05 eV, (+3/+2) 1.82 eV and (+2/0) 1.53 eV below HSE06's conduction-band bottom.", "At a charge of +4, with two unpaired electrons and 76% of the atoms' spin on one Re, it has 6 O at 1.85 to 2.03 Å, where Li had 6 O at 2.06 to 2.29 Å. At a charge of +5, with one unpaired electron and 68% of the atoms' spin on one Re, it has 6 O at 1.75 to 2.02 Å, where Li had 6 O at 2.06 to 2.29 Å. At a charge of +3, with three unpaired electrons and 77% of the atoms' spin on one Re, it has 6 O at 2.02 Å, where Li had 6 O at 2.06 to 2.29 Å. At a charge of +6, it has 6 O at 1.76 to 1.96 Å, where Li had 6 O at 2.06 to 2.29 Å. At a charge of +2, with two unpaired electrons and 79% of the atoms' spin on one Re, it has 6 O at 2.04 to 2.08 Å, where Li had 6 O at 2.06 to 2.29 Å, and lies 0.4 Å off the site.", "The defect's own relaxation in DD-RSH-CAM gained 0.40 eV at +6, 0.30 eV at +5, 0.21 eV at +4, 0.12 eV at +3, 0.09 eV at +2, 0.06 eV at +1 and 0.06 eV at 0.", "At a charge of +4 the defect can capture an electron from the conduction-band bottom, which frees 3.64 eV. Its luminescence isn't settled, since its levels aren't, so these numbers are only for information. The atoms then move, by 2.2 amu^½ Å in mass-weighted distance, and give 1.27 eV to phonons, so the emission peaks at 2.37 eV. Of that relaxation, 0.37 eV is the correction for the cell's size, mostly for the ions' polarisation beyond it. The motion and its forces are only those within the cell. By the forces that set off that motion, the phonons' mean energy is 84 meV, and so the Huang–Rhys factor is 15. That makes the band 0.77 eV wide at half its height in the cold, and 0.80 eV at 300 K. The two states' parabolas cross 1.1 eV up, which is the classical barrier to capture without light. Any error in DD-RSH-CAM's gap passes into these energies.", "At a charge of +6 at least one starting structure didn't settle, or moved atoms too far out for this cell, and is left out. Where Re has a partly filled d or f shell, its levels are less sure, since its starting structures and spins come from semilocal functionals, and a hybrid too can misplace such a shell. No run was made at a negative charge, since the search stops where PBEsol shows no level of the defect's own for more electrons, so such a state isn't ruled out. At a charge of +6 the correction for the cell's size is 1.6 eV. It takes the charge as a point, and hasn't been tested here at so high a charge, so what rests on that state is less sure than usual.", "These further numbers aren't settled. Another state at a charge of +6 isn't counted, since a rearrangement reached the far half of the cell before the hybrid's own relaxation. If it is counted, then by DD-RSH-CAM's own states, at +6, +5, +4, +3, +2, +1 and 0, (+6/+4) lies 2.83 eV above the valence-band top."]}, "run_times": ["HSE06 single point, with a search for lower states, in our DFT code, 2 runs (80 atoms): 482 to 1,212 s each on 8 vCPUs (AMD EPYC, Intel Xeon).", "HSE06 relaxation, with a search for lower states, in our DFT code, 9 runs (80 atoms): 239 to 3,447 s each on 8 vCPUs (AMD EPYC, Intel Xeon).", "HSE06 band edges of the host in our DFT code (10 atoms): 16 s on 16 vCPUs (AMD EPYC).", "HSE06 relaxation of the host's own cell in our DFT code (10 atoms): 72 s on 8 vCPUs (Intel Xeon).", "HSE06 band edges of the host in our DFT code (10 atoms): 183 s on 8 vCPUs (Intel Xeon).", "DD-RSH-CAM single point, with a search for lower states, in our DFT code, 2 runs (80 atoms): 613 to 706 s each on 8 vCPUs (AMD EPYC).", "DD-RSH-CAM relaxation, with a search for lower states, in our DFT code, 9 runs (80 atoms): 610 to 5,355 s each on 8 vCPUs (AMD EPYC, Intel Xeon).", "DD-RSH-CAM band edges of the host in our DFT code (10 atoms): 32 s on 16 vCPUs (AMD EPYC).", "DD-RSH-CAM relaxation of the host's own cell in our DFT code (10 atoms): 115 s on 8 vCPUs (AMD EPYC).", "DD-RSH-CAM band edges of the host in our DFT code (10 atoms): 120 s on 8 vCPUs (AMD EPYC)."]}